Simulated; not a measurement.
{"formula": "ZnIrTaO6", "space_group": "P4_2nm", "property": "magnetic ordering temperature, exchange couplings and magnons", "method": {"name": "r²SCAN linear response, with a classical Monte Carlo", "program": "The DFT code and UppASD 6.0.2"}, "notes": ["The spins are turned slightly, with all the electrons free to relax, and the energy is mapped on E = −Σ J e·e over pairs of unit vectors, so a positive J favours parallel spins.", "The magnons are from linear spin-wave theory without anisotropy.", "The Curie–Weiss temperature is much rougher than an ordering temperature, and can have the wrong sign where couplings compete.", "A coupling's neighbours are the number of such pairs that an atom of its first site has, on average.", "With the same couplings, quantum spins S would have mean-field and Curie–Weiss temperatures (S + 1)/S times as large as these classical ones.", "An element's sites are numbered as they come in the structure.", "The values leave out spin–orbit coupling.", "The remaining notes are on the crystal's structure and ground state.", "The magnetic orders were compared without spin–orbit coupling, which is strong on Ir, and can change which is lowest.", "r²SCAN can choose the wrong magnetic order, or give one to a crystal that really has none."], "caution": "The crystal's structure or ground state is in some doubt; see the notes after the results.", "structure": {"cell": {"a": 4.644, "c": 9.282}, "sites": [["Zn", "2a", 0, 0, 0], ["Ir", "2a", 0, 0, 0.3325], ["Ta", "2a", 0, 0, 0.6649], ["O", "4c", 0.1905, 0.1905, 0.4996], ["O", "4c", 0.1996, 0.1996, 0.1742], ["O", "4c", 0.2091, 0.2091, 0.823]], "relaxed_in": "r²SCAN", "starting_structure": "a calculated one from the Alexandria database"}, "values": {"neel_temperature_K": 56, "mean_field_temperature_K": 89, "curie_weiss_temperature_K": -116, "model_keeps_the_order": true, "magnon_bandwidth_meV": 30, "fastest_magnon_speed_km_per_s": 11, "slowest_magnon_speed_km_per_s": 8.0, "mean_spins_with_what_they_induce_μB": {"Ir": 1.83}, "chief_couplings": [{"pair": "Ir–Ir", "distance_Å": 4.64, "neighbours": 4, "spins": "opposed", "J_meV": -6.12}, {"pair": "Ir–Ir", "distance_Å": 5.69, "neighbours": 4, "spins": "parallel", "J_meV": 0.53}, {"pair": "Ir–Ir", "distance_Å": 5.69, "neighbours": 4, "spins": "opposed", "J_meV": -0.41}, {"pair": "Ir–Ir", "distance_Å": 6.57, "neighbours": 2, "spins": "parallel", "J_meV": -2.49}, {"pair": "Ir–Ir", "distance_Å": 6.57, "neighbours": 2, "spins": "parallel", "J_meV": -0.1}]}, "ground_state": {"method": "r²SCAN", "program": "dft", "energy_above_hull_meV_per_atom": 70, "magnetic_order": "antiferromagnetic"}, "notes_on_the_results": {"notes": ["In this calculation it is an insulator, with a gap of 0.36 eV. That is judged on a k-mesh, between whose points so narrow a gap may close. The moment on O3 (0.18 μB) counts as induced, and not as a spin. Induced moments are by Hirshfeld's partitioning.", "All of one atom's couplings add up to: Ir +23.1 meV. In such a sum each counts as positive where it favours this order. The model fades them out between 7 and 14 Å, and each sum is of the faded ones, though the chief couplings are given whole. In the model, parallel spins lie 27 meV per spin above this order, with the structure held.", "In the model this order is stable against every small turn, so no spiral, canting or other order lies lower.", "The response is on a k-mesh of 75 points, with a smearing of 0.05 eV.", "Moments on 4d and 5d elements, here Ir, often shrink when they're turned far, which this model leaves out.", "The remaining notes are on the crystal's structure and ground state.", "The gap with spin–orbit coupling isn't given, since it didn't pass our checks.", "Without a U, the gap in r²SCAN of a compound with moments on an open d shell can be several times too narrow.", "By the formula's charges, its Ir has four 5d electrons, and in an octahedron spin–orbit coupling usually leaves such an ion with no moment (J = 0). So the real crystal may well have no moments on Ir, and no order of them. In our tests K₂OsBr₆ and Ba₂YIrO₆ kept their moments even with the coupling, though both are really non-magnetic (Warzanowski et al., doi:10.1103/PhysRevB.108.125120, 2023; and Hammerath et al., arXiv:1707.06027, 2017)."]}, "run_times": {"this_property": ["r²SCAN single point (36 atoms, 32 k-points, spin-polarised, light settings): 22 s on 4 vCPUs (AMD EPYC).", "r²SCAN single point with exchange couplings (36 atoms, 75 k-points, spin-polarised): 3.8 min on 16 vCPUs (Intel Xeon).", "UppASD, classical Heisenberg Monte Carlo temperature scan with the model's ground state and spin waves (4 spins and 236 couplings per cell, supercells of some thousands of spins): 98 s on 2 vCPUs (AMD EPYC).", "Together these used 65 vCPU-minutes."]}}